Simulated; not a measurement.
{"formula": "Al3BN4", "space_group": "Cm", "property": "vacancy", "of": {"defect": "Al vacancy", "charge": 0}, "method": {"name": "r²SCAN supercell, relaxed in a fixed cell", "program": "dft", "known_error": "In 25 pure metals the vacancy's energy was 0.3 eV from the measured one on average and up to 1.1 eV off, and five vacancies other than O's in compounds with a gap were 0.2 to 1.1 eV too low; no alloy or metallic compound was checked, and of magnetic compounds only two oxides, whose O vacancies were 0.3 and 0.9 eV too high."}, "notes": ["Only the neutral defect was calculated, though in a crystal with a gap a charged one may cost less.", "An element's sites are numbered in the order in which the structure lists them.", "The remaining notes are on the crystal's structure and ground state.", "The gap in r²SCAN is typically 20 to 30% too narrow, by our tests."], "structure": {"cell": {"a": 10.835, "b": 2.993, "c": 5.17, "beta": 117.64}, "sites": [["Al", "2a", 0, 0, 0], ["Al", "2a", 0.2391, 0, 0.5791], ["Al", "2a", 0.4838, 0, 0.4781], ["B", "2a", 0.7332, 0, 0.0493], ["N", "2a", 0.0495, 0, 0.3857], ["N", "2a", 0.2869, 0, 0.2625], ["N", "2a", 0.5668, 0, 0.8904], ["N", "2a", 0.7998, 0, 0.8281]], "relaxed_in": "r²SCAN", "starting_structure": "an ordered model of a disordered alloy, made by putting other elements into a structure from the Materials Project or the Crystallography Open Database and relaxing it with the learned potential PET-OMat"}, "values": {"formation_energy_with_its_atom_put_in_its_element_eV": null, "element_as": null, "change_of_net_moment_muB": null}, "ground_state": {"method": "r²SCAN", "program": "dft", "energy_above_hull_meV_per_atom": 259, "magnetic_order": "none"}, "notes_on_the_results": {"notes": ["Its energy isn't settled. The crystal itself has a lower form, into which the defect lets it relax. With the atom put back, the supercell of 96 atoms relaxes to 12 meV per atom under the crystal, or 1.13 eV in all. There N has moved furthest, by 0.62 Å, and to within 0.1 Å the space group is P1. In a supercell of 96 atoms that repeats every 10.3 Å, the calculation gave 6.60 eV for the vacancy on Al2, against fcc Al (space group Fm-3m). The vacancy is set against the supercell relaxed without it, which lies 1.13 eV under the undistorted crystal. The cell's net moment changed by 1.00 μB. A lone vacancy's energy in this crystal may be very different, so nothing here counts as a value. A learned potential (PET-OMat) gave DFT its first guess. Four further starting structures for DFT, on one of the sites, had a new bond between two of the vacancy's anions. Those gave no clearly lower form."]}, "run_times": {"this_property": ["The learned potential PET-OMat, relaxations of a supercell with a vacancy (95 atoms, 3 defect positions): 4.0 min on 16 vCPUs (AMD EPYC).", "r²SCAN relaxation in a fixed cell, 28 runs (9 k-points): from 30 s (95 atoms, 8 steps) to 1.8 min (95 atoms, spin-polarised, 9 steps) on 16 vCPUs, summing to 27 min.", "r²SCAN single point, 45 runs: from 19 s to 1.8 min (both of those: 95 atoms, 9 k-points, spin-polarised) on 16 vCPUs, summing to 32 min.", "r²SCAN single point, 2 runs (8 atoms): 4 s (108 k-points) and 5 s (324 k-points) on 4 vCPUs (AMD EPYC).", "Together these used 17 vCPU-hours.", "Its runs, timed or not, include those on the perfect crystal, but not any shared ones behind its element's energy."]}}